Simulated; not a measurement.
{"title": "Hydrogen abstraction by a radical, on α-cristobalite SiO₂(101) with 4.9 single silanols per nm²: first AlMe₂(OiPr) monomer binds at O–H and loses Me as CH₄; and in this step the radical O takes a hydrogen from the grafted group's OiPr", "sort": "hydrogen abstraction by a radical", "process": "Steps of this sort occur in a plasma's half-cycle of atomic layer deposition. These molecules and this surface are one of many combinations that were calculated for comparison, and need not be a working process.", "equation": "O–AlMe(OiPr)* + O → O–AlMe(OCMe₂)* + OH", "notation": "A star marks what is bound to the surface. The atoms before a grafted atom count the surface's hydrogens that its ligands have taken, and it may be bonded to more. Me is methyl and OiPr is isopropoxo.", "surface": "α-cristobalite SiO₂(101) with 4.9 single silanols per nm², carrying the product of O–H* + AlMe₂(OiPr) → O–AlMe(OiPr)* + CH₄. Its Al atom is bonded to one O and one OH of the face's own", "molecules": ["AlMe₂(OiPr), isopropoxodimethylaluminium (DMAI)", "O, oxygen atom"], "series": [{"series": "on several surfaces: first AlMe₂(OiPr) monomer binds at X–H and loses Me as CH₄; and in this step the radical O takes a hydrogen from the grafted group's OiPr", "what_changes": "the surface", "here": "α-cristobalite SiO₂(101) with 4.9 single silanols per nm²"}, {"series": "on α-cristobalite SiO₂(101) with 4.9 single silanols per nm²: first AlMe₂(OiPr) monomer binds at O–H and loses Me as CH₄; and in this step the radical O takes a hydrogen from the grafted group's L", "what_changes": "which ligand L reacts", "here": "OiPr"}, {"series": "on α-cristobalite SiO₂(101) with 4.9 single silanols per nm²: first AlMe₂(OiPr) monomer binds at O–H and loses Me as CH₄; and in this step the radical R takes a hydrogen from the grafted group's OiPr", "what_changes": "the radical R", "here": "O"}], "method": {"slab": "The slab was cut from the bulk crystal, with two sheets of tetrahedra. Its lowest layers are held at the bulk's places, and their cut bonds are capped with H. Its top was annealed with the learned potential PET-MAD-S 1.6, and r²SCAN+rVV10 then chose among several forms. The cell has r²SCAN+rVV10's own lattice constants. For this record DFT relaxed all but the 40 held atoms of the slab's 127 (AlSi₃₂C₄H₂₅O₆₅), in a periodic cell of 12.86 by 12.86 Å at 99° (1.63 nm²) that is 25 Å high.", "dft": "Plane-wave PAW DFT in our DFT code, with a cutoff of 540 eV (around which the plane waves fade out), the Γ point alone, Gaussian smearing of 0.01 eV and a dipole correction. Each gas is one molecule in a box, at the same cutoff. Structures were converged on r²SCAN+rVV10's own forces, to 0.03 eV/Å unless a doubt says otherwise, by our optimiser, in which a learned potential only chooses the next point. Each energy is then a single point with a search for lower electronic states, magnetic ones included. The values in HSE06-D3(BJ), rev-vdW-DF2, RPBE and ωB97M-V are such single points on r²SCAN+rVV10's structures, and not those methods' own minima or saddles. RPBE has no dispersion term, so can put a state that dispersion binds, as it does a large adsorbed molecule, far too high.", "search": "The radical was set down by rule at the most open site, and the path was sought in DFT from there. A wider search, with a learned potential, gave no path that DFT followed without other bonds changing. Another path, or another reaction altogether, may exist.", "zero_point_terms": "They are harmonic, from the vibrations of 12 atoms at and around the reacting bonds, with all the others held. Each is for r²SCAN+rVV10's own states, and needn't suit a method whose value is between others.", "warnings": "The optimiser's points go through the program's interface for dynamics, which can warn of a trajectory's energy whenever the search jumps to an unrelated structure. A real change of electronic state at a given structure shows against its single point, and is then listed as a doubt."}, "known_errors": ["This sort of step hasn't been checked against measurements. Where 17 of our saddles' energies from the gas were set against experiments, mostly for small molecules on silicon and metals, r²SCAN+rVV10 was off by 0.38 eV on average (70% of their mean size), and too low in 16. On the same structures the error was 0.30 eV (55%) in rev-vdW-DF2, 0.28 eV (51%) in RPBE.", "On our structures, mostly of non-metals, VASP's single points repeated 133 of r²SCAN+rVV10's barriers to 0.008 eV on average (1% of their mean size), and 159 reaction energies to 0.012 eV (1%). A finer k-mesh moved such values by under 0.01 eV on average (under 1%), and by 0.17 eV at most.", "Energies are electronic ones, extrapolated to no smearing, with no zero-point, thermal or entropy terms and no spin–orbit coupling. They hold for this slab and coverage, and the slab's size wasn't varied for this case."], "reacting_bonds": {"where_the_product's_search_began": "from a CH bonded to two C and one O", "bonds_to_form": ["O128–H124"], "bonds_to_break": ["C118–H124"]}, "outcome": "No path for this step was found, so the barrier is unknown. One search ended thus: “What was to leave only moved into another bond.” The product is the lowest that a separate search with the potential found, relaxed by DFT.", "values": [{"quantity": "barrier", "definition": "No path was found.", "eV": null}, {"quantity": "reaction energy", "definition": "The energy of the products apart less that of the reactants apart. It's negative where the step releases energy.", "eV": {"r²SCAN+rVV10": -0.56, "HSE06-D3(BJ)": -0.39, "rev-vdW-DF2": -0.53, "RPBE": -0.53, "ωB97M-V": -0.27}, "agreement": "The slab's 4 methods with dispersion agree on the sign, and span 0.29 eV, or 52% of r²SCAN+rVV10's value. RPBE, without dispersion, has the same sign as r²SCAN+rVV10.", "zero_point_term_to_add_eV": {"r²SCAN+rVV10": -0.15}}], "states": {"about": "All of these are r²SCAN+rVV10's, unless a key names another method. An atom's number is its place in the cell, and a bonded neighbour is any atom within about 1.3 times the sum of the covalent radii, which at a saddle can be a mere contact. Stiff vibrations are the harmonic ones above 1300 cm⁻¹, of the atoms around the reacting bonds alone. Atoms' moments are Hirshfeld's. A slab's gap and edges are those of the whole thin slab at its k-points, surface states and underside included, so they aren't the material's own. Where a molecule has no bound empty level, its LUMO is a state of its box. The dipole is the whole cell's, and is positive where its positive end is on top.", "in_order": [{"state": "the surface before the step", "is": "a minimum", "lengths_Å": {"C118–H124": 1.1}, "bonded_neighbours_Å": {"C118": "H124 1.10, O120 1.43, C117 1.52, C119 1.52", "H124": "C118 1.10"}, "bader_charges_e": {"C118": 0.57, "H124": -0.03}, "gap_eV": {"r²SCAN+rVV10": 5.28, "HSE06-D3(BJ)": 6.23}, "band_edges_from_the_vacuum_eV": {"r²SCAN+rVV10": {"highest_filled": -6.73, "lowest_empty": -1.45}, "HSE06-D3(BJ)": {"highest_filled": -7.49, "lowest_empty": -1.26}}, "dipole_e_Å": 0.06}, {"state": "the arriving gas", "is": "an atom of O", "bonded_neighbours_Å": {"O128": "none"}, "bader_charges_e": {"O128": 0.0}, "moments_muB": {"molecule": 2.0, "O128": 2.0}}, {"state": "the surface after the step", "is": "a minimum", "bonded_neighbours_Å": {"C118": "O120 1.38, C119 1.48, C117 1.49"}, "bader_charges_e": {"C118": 0.53}, "moments_muB": {"cell": 1.0, "C118": 0.6, "O120": 0.12}, "gap_eV": {"r²SCAN+rVV10": 2.2, "HSE06-D3(BJ)": 2.93}, "band_edges_from_the_vacuum_eV": {"r²SCAN+rVV10": {"highest_filled": -3.79, "lowest_empty": -1.59}, "HSE06-D3(BJ)": {"highest_filled": -4.33, "lowest_empty": -1.4}}, "dipole_e_Å": -0.05}, {"state": "the leaving gas", "is": "a molecule of HO", "lengths_Å": {"O128–H124": 0.97}, "stiff_vibrations_per_cm": [3716], "bonded_neighbours_Å": {"H124": "O128 0.97", "O128": "H124 0.97"}, "bader_charges_e": {"H124": 0.56, "O128": -0.56}, "moments_muB": {"molecule": 1.0, "O128": 0.96}, "homo_lumo_gap_eV": {"r²SCAN+rVV10": 2.34, "HSE06-D3(BJ)": 4.1}}]}, "structures": {"about": "Positions in Å of the reacting groups and the atoms that hold them, with the vacuum along +z. The slab is periodic in its plane, so two bonded atoms may be printed a cell apart. The minima and saddles are r²SCAN+rVV10's.", "the surface before the step": "C117 2.59 14.66 17.36; C118 3.50 14.04 16.31; C119 4.35 15.08 15.60; O120 2.70 13.34 15.36; H124 4.17 13.32 16.81", "the surface after the step": "C117 4.42 13.25 17.21; C118 3.62 14.00 16.22; C119 4.12 15.26 15.62; O120 2.78 13.27 15.40"}, "run_times": ["search for the lowest product with the learned potential PET-MAD and D3(BJ), 2 runs (128 to 132 atoms): 537 to 746 s each on 16 vCPUs (AMD EPYC).", "first guesses at the step's saddles with the learned potential PET-MAD and D3(BJ) (132 atoms): 565 s on 16 vCPUs (AMD EPYC).", "relaxations with a learned potential, and not DFT (127 atoms): 65 s on one shared H100.", "checks of the proposed structures with the learned potential PET-MAD and D3(BJ) (132 atoms): 47 s on 8 vCPUs (Intel Xeon).", "r²SCAN+rVV10 relaxation in our DFT code, with the learned potential PET-MAD choosing the steps, 10 runs (112 to 127 atoms): 32 to 684 s each on 16 vCPUs (AMD EPYC, Intel Xeon).", "r²SCAN+rVV10 single point in our DFT code, with a search for lower electronic states, 10 runs (112 to 127 atoms): 43 to 178 s each on 16 vCPUs (AMD EPYC, Intel Xeon).", "r²SCAN+rVV10 relaxation of a molecule in our DFT code, with the learned potential PET-MAD choosing the steps, 3 runs (1 to 20 atoms): 26 to 55 s each on 8 vCPUs (AMD EPYC, Intel Xeon).", "r²SCAN+rVV10 single point of a molecule in our DFT code, with a search for lower electronic states, 3 runs (1 to 20 atoms): 25 to 35 s each on 8 vCPUs (AMD EPYC, Intel Xeon).", "r²SCAN+rVV10 search for saddles and their ends in our DFT code, with the learned potential PET-MAD choosing the steps (128 atoms): 6,618 s on 16 vCPUs (Intel Xeon).", "rev-vdW-DF2 single point of a molecule in our DFT code, with a search for lower electronic states, 2 runs (1 to 2 atoms): 13 to 21 s each on 8 vCPUs (AMD EPYC).", "RPBE single point of a molecule in our DFT code, with a search for lower electronic states, 2 runs (1 to 2 atoms): 7 to 10 s each on 8 vCPUs (AMD EPYC).", "HSE06-D3(BJ) single point of a molecule in our DFT code, with a search for lower electronic states, 2 runs (1 to 2 atoms): 9 to 10 s each on 8 vCPUs (AMD EPYC).", "ωB97M-V single point of a molecule in our DFT code, with a search for lower electronic states, 2 runs (1 to 2 atoms): 20 to 95 s each on 8 vCPUs (AMD EPYC, Intel Xeon).", "rev-vdW-DF2 single point in our DFT code, with a search for lower electronic states, 2 runs (126 to 127 atoms): 57 to 75 s each on 16 vCPUs (AMD EPYC).", "RPBE single point in our DFT code, with a search for lower electronic states, 2 runs (126 to 127 atoms): 51 to 70 s each on 16 vCPUs (AMD EPYC, Intel Xeon).", "HSE06-D3(BJ) single point in our DFT code, with a search for lower electronic states (127 atoms): 27 s on one H200.", "ωB97M-V single point in our DFT code, with a search for lower electronic states, 2 runs (126 to 127 atoms): 460 to 551 s each on 16 vCPUs (AMD EPYC, AMD EPYC 9R45).", "HSE06-D3(BJ) single point in our DFT code, with a search for lower electronic states (126 atoms): 511 s on 16 vCPUs (Intel Xeon).", "r²SCAN+rVV10 force constants by finite differences in our DFT code, 2 runs (126 to 127 atoms): 956 to 3,188 s each on 16 vCPUs (Intel Xeon).", "r²SCAN+rVV10 force constants by finite differences in our DFT code, 2 runs (1 to 2 atoms): 32 to 172 s each on 8 vCPUs (AMD EPYC, Intel Xeon).", "search for the step's paths with the learned potential PET-MAD and D3(BJ) (128 atoms): 1,750 s on 16 vCPUs (AMD EPYC)."]}